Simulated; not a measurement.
{"formula": "TiVS4", "space_group": "C2/m", "property": "relaxed structure and formation energy", "method": {"name": "r²SCAN+rVV10", "program": "dft", "known_error": "On layered crystals in our tests, it missed measured formation enthalpies by 0.08 eV per atom and volumes by 1.9% on average. Its competing phases and elements may have used any of our builds. Put on one zero, their energies agreed within 0.13 meV per atom in nine of ten, but about one magnetic run in fifty ended in another state."}, "notes": ["A learned potential took the relaxation's first steps, and DFT finished it. No distortion of lower symmetry was looked for, except any that an order of spins or orbitals brings, so the crystal may be unstable against one.", "The hull is built from a list of measured and predicted phases of these elements, in the same method. Most of those were relaxed by a learned potential and then loosely by DFT, which in a few left the potential's cell as it was.", "In our tests the cohesive energies of 22 transition metals missed by 0.4 eV per atom on average, and a compound carries its elements' errors in proportion.", "The states at the Fermi level are averaged over about 0.1 eV.", "A label such as S1 counts that element's sites, in the structure's order.", "The formation energy is relative to ω-Ti (lower in r²SCAN+rVV10 than its usual form), bcc V and orthorhombic S₈.", "Our list of phases has no other structure of this formula, so none was compared.", "Without a U, r²SCAN+rVV10 can turn an insulating sulfide or selenide with moments into a metal, as r²SCAN did GaV₄S₈ in our tests, though most such metals had no gap in HSE06 either.", "r²SCAN+rVV10 can give a metal moments that are too large, or that the real one lacks, and can choose the wrong order."], "caution": "Some of these results are doubtful; see the notes after them.", "structure": {"cell": {"a": 12.859, "b": 3.325, "c": 5.772, "beta": 116.45}, "sites": [["Ti", "2a", 0, 0, 0], ["V", "2d", 0, 0.5, 0.5], ["S", "4i", 0.1226, 0, 0.4607], ["S", "4i", 0.3757, 0, 0.0454]], "relaxed_in": "r²SCAN+rVV10", "before_relaxation": {"source": "a calculated one from the Alexandria database", "space_group": "C2/m", "cell": {"a": 13.848, "b": 3.293, "c": 5.718, "beta": 114.28}, "sites": [["Ti", "2a", 0, 0, 0], ["V", "2d", 0, 0.5, 0.5], ["S", "4i", 0.1142, 0, 0.4533], ["S", "4i", 0.3842, 0, 0.0562]]}}, "values": {"formation_energy_eV_per_atom": -1.257, "energy_above_hull_meV_per_atom": 35, "cohesive_energy_eV_per_atom": 4.95, "band_gap_eV": 0.0, "states_at_fermi_level_per_eV_per_atom": 0.3, "unenhanced_sommerfeld_coefficient_mJ_per_K2_per_mol_of_atoms": 0.7, "density_g_per_cm3": 3.41, "volume_Å3_per_atom": 18.41, "magnetic_order": "ferromagnetic", "kind_of_order_is_decided_in_this_method": false, "net_moment_μB_per_formula_unit": 1.03, "dimensions_of_bonding": 2, "is_polar": false, "nearest_neighbours_Å": {"V–S": 2.37, "Ti–S": 2.4}, "neighbours": {"Ti": "6 S (4 at 2.40 and 2 at 2.41 Å) [TiS₆ octahedron]", "V": "6 S (4 at 2.37 and 2 at 2.39 Å) [VS₆ octahedron]", "S1": "2 V at 2.37 Å and 1 Ti at 2.41 Å", "S2": "1 V at 2.39 Å and 2 Ti at 2.40 Å"}, "shortest_distances_of_other_pairs_Å": {"Ti–Ti": 3.32, "V–V": 3.32, "Ti–V": 3.33}, "lowest_mixture_of_other_formulas": [{"formula": "V5S8", "space_group": "C2/m", "share_of_atoms": 0.433, "formation_energy_eV_per_atom": -1.218, "structure_is_from": "the Materials Project"}, {"formula": "TiS2", "space_group": "P-3m1", "share_of_atoms": 0.3, "formation_energy_eV_per_atom": -1.515, "structure_is_from": "the Materials Project"}, {"formula": "TiS3", "space_group": "P2_1/m", "share_of_atoms": 0.267, "formation_energy_eV_per_atom": -1.161, "structure_is_from": "the Materials Project"}], "energy_above_that_mixture_meV_per_atom": 35}, "notes_on_the_results": {"notes": ["Through its 6 S, Ti shares edges with 2 Ti and 4 V. Through its 6 S, V shares edges with 4 Ti and 2 V.", "The strongest bonds, judged by their lengths, form layers, and the shortest contact between those is S–S at 3.46 Å.", "The relaxed crystal is itself among the listed phases, one built by analogy.", "The magnetic order is undecided, since the lowest states are too close to rank with confidence.", "It has no gap, as the valence and conduction bands overlap, by at least 0.59 eV."]}, "run_times": {"relaxation_and_ground_state": ["The learned potential PET-OMat, first guess at the structure, which DFT may not use (6 atoms): 10 s on 4 vCPUs (AMD EPYC).", "r²SCAN+rVV10 single point, 2 runs (6 atoms): 8 s (384 k-points, light settings) and 9 s (80 k-points, spin-polarised) on 4 vCPUs (AMD EPYC).", "r²SCAN+rVV10 single point, 19 runs (spin-polarised, light settings): from 6 s (6 atoms, 450 k-points) to 41 s (24 atoms, 108 k-points) on 16 vCPUs, summing to 4.2 min.", "r²SCAN+rVV10 relaxation, 7 runs (spin-polarised): from 15 s (12 atoms, 180 k-points, 4 steps) to 24 s (6 atoms, 972 k-points, 5 steps) on 16 vCPUs (AMD EPYC), summing to 2.2 min.", "r²SCAN+rVV10 single point with band energies, 2 runs (6 atoms, 800 k-points, spin-polarised): 12 s (bands at 18 k-points) and 18 s (bands at 516 k-points) on 16 vCPUs (AMD EPYC).", "Together these used 1.9 vCPU-hours."]}}